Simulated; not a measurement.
{"formula": "Rb5O2I", "space_group": "Cmcm", "property": "relaxed structure and formation energy", "method": {"name": "r²SCAN+rVV10", "program": "dft"}, "notes": ["A learned potential took the relaxation's first steps, and DFT finished it. No distortion of lower symmetry was looked for, except any that an order of spins or orbitals brings, so the crystal may be unstable against one.", "The values with spin–orbit coupling rest on a further run, with no atom moved. All the others leave it out.", "The hull is built from a list of measured and predicted phases of these elements, in the same method. Most of those were relaxed by a learned potential and then loosely by DFT, which in a few left the potential's cell as it was.", "A label such as Rb1 counts that element's sites, in the structure's order.", "The formation energy is relative to bcc Rb, O₂ molecules and solid I₂.", "Our list of phases has no other structure of this formula, so none was compared."], "caution": "Some of these results are doubtful; see the notes after them.", "values": {"formation_energy_eV_per_atom": -1.227, "energy_above_hull_meV_per_atom": 67, "cohesive_energy_eV_per_atom": 2.64, "band_gap_eV": 0.85, "gap_is_direct": false, "least_direct_gap_eV": 0.88, "density_g_per_cm3": 3.67, "volume_Å3_per_atom": 33.18, "magnetic_order": "none", "formation_energy_with_spin_orbit_eV_per_atom": -1.224, "band_gap_with_spin_orbit_eV": 0.85, "least_direct_gap_with_spin_orbit_eV": 0.88, "dimensions_of_bonding": 3, "is_polar": false, "nearest_neighbours_Å": {"Rb–O": 2.63, "Rb–I": 3.58}, "neighbours": {"Rb1": "2 O at 2.80 Å (157° apart), 2 Rb at 3.69 Å and 3 I (1 at 3.75 and 2 at 3.91 Å) [distorted RbO₂I₃ trigonal bipyramid]", "Rb2": "2 O at 2.63 and 2.68 Å (101° apart), 1 Rb at 3.39 Å and 2 I at 3.58 Å [RbO₂I₂, with angles of 92, 101, 109 and 125°]", "Rb3": "3 O (1 at 2.70 and 2 at 2.95 Å), 11 Rb at 3.69 to 4.38 Å and 2 I at 3.96 and 4.40 Å", "O": "6 Rb at 2.63 to 2.95 Å", "I": "11 Rb at 3.58 to 4.40 Å"}, "lowest_mixture_of_other_formulas": [{"formula": "Rb3OI", "space_group": "P6_3/mmc", "share_of_atoms": 0.625, "formation_energy_eV_per_atom": -1.397}, {"formula": "Rb2O", "space_group": "Fm-3m", "share_of_atoms": 0.375, "formation_energy_eV_per_atom": -1.123, "structure_is_from": "the Materials Project"}], "energy_above_that_mixture_meV_per_atom": 67}, "structure": {"cell": {"a": 5.805, "b": 12.729, "c": 14.367}, "sites": [["Rb", "4c", 0, 0.1892, 0.25], ["Rb", "8f", 0, 0.053, 0.6084], ["Rb", "8f", 0, 0.3347, 0.5264], ["O", "8f", 0, 0.1459, 0.0589], ["I", "4c", 0, 0.4836, 0.25]], "relaxed_in": "r²SCAN+rVV10", "before_relaxation": {"source": "a calculated one from the Alexandria database", "space_group": "Cmcm", "cell": {"a": 5.943, "b": 13.67, "c": 14.54}, "sites": [["Rb", "4c", 0, 0.1865, 0.25], ["Rb", "8f", 0, 0.0445, 0.6068], ["Rb", "8f", 0, 0.3253, 0.5274], ["O", "8f", 0, 0.1445, 0.0565], ["I", "4c", 0, 0.4648, 0.25]]}}, "notes_on_the_results": {"notes": ["No moments survive from a start with parallel spins.", "The band gap is indirect, from a point near k = (0.2, 0.33, 0) to Γ. At their nearest, the two edges' k-points lie 0.27 Å⁻¹ apart. The least direct gap lies at Γ. Here k is in the reciprocal axes of the conventional cell.", "At its size, the gap in r²SCAN+rVV10 is typically 20 to 40% too narrow, by our tests, and can be under half the real one."], "on_the_method": {"known_error": "On compounds with a large volume per atom in our tests, it missed measured formation enthalpies by 0.06 eV per atom and volumes by 1.7% on average. Its competing phases and elements may have used any of our builds. Put on one zero, their energies agreed within 0.13 meV per atom in nine of ten, but about one magnetic run in fifty ended in another state."}}, "run_times": {"relaxation_and_ground_state": ["The learned potential PET-MAD, first guess at the structure, which DFT may not use (16 atoms): 19 s on 4 vCPUs (AMD EPYC).", "r²SCAN+rVV10 single point, 2 runs (16 atoms): 43 s (16 k-points, spin-polarised) and 47 s (24 k-points) on 4 vCPUs (Intel Xeon).", "r²SCAN+rVV10 single point (16 atoms, 80 k-points): 11 s on 16 vCPUs (Intel Xeon).", "r²SCAN+rVV10 relaxation (16 atoms, 30 k-points, 6 steps): 14 s on 16 vCPUs (Intel Xeon).", "r²SCAN+rVV10 single point with band energies, 2 runs (16 atoms, 48 k-points): 6 s (bands at 15 k-points) and 22 s (bands at 60 k-points) on 16 vCPUs.", "r²SCAN+rVV10+SOC single point with band energies (16 atoms, 24 k-points, bands at 12 k-points): 33 s on 16 vCPUs (Intel Xeon).", "Together these used 30 vCPU-minutes."]}}